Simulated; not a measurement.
{"formula": "Sc4Ag2ZnGa", "space_group": "R-3m", "property": "relaxed structure and formation energy", "method": {"name": "r²SCAN", "program": "dft", "known_error": "On alloys and other crystals with few anions or none in our tests, it missed measured formation enthalpies by 0.05 eV per atom and volumes by 1.5% on average. Its competing phases and elements may have used any of our builds. Put on one zero, their energies agreed within 0.13 meV per atom in nine of ten, but about one magnetic run in fifty ended in another state."}, "notes": ["A learned potential took the relaxation's first steps, and DFT finished it. No distortion of lower symmetry was looked for, except any that an order of spins or orbitals brings, so the crystal may be unstable against one.", "The hull is built from a list of measured and predicted phases of these elements, in the same method. Most of those were relaxed by a learned potential and then loosely by DFT, which in a few left the potential's cell as it was.", "In our tests the cohesive energies of 22 transition metals missed by 0.4 eV per atom on average, and a compound carries its elements' errors in proportion.", "The states at the Fermi level are averaged over about 0.1 eV.", "A label such as Sc1 counts that element's sites, in the structure's order.", "The formation energy is relative to hcp Sc (ferromagnetic in r²SCAN, unlike the real metal; the moments lower that metal by about 40 meV per Sc atom), fcc Ag, hcp Zn and α-Ga.", "Our list of phases has no other structure of this formula, so none was compared."], "values": {"formation_energy_eV_per_atom": -0.407, "energy_above_hull_meV_per_atom": 18, "cohesive_energy_eV_per_atom": 3.68, "band_gap_eV": 0.0, "states_at_fermi_level_per_eV_per_atom": 0.64, "unenhanced_sommerfeld_coefficient_mJ_per_K2_per_mol_of_atoms": 1.52, "density_g_per_cm3": 5.69, "volume_Å3_per_atom": 19.36, "magnetic_order": "none", "dimensions_of_bonding": 3, "is_polar": false, "nearest_neighbours_Å": {"Sc–Ag": 2.88, "Sc–Ga": 2.93, "Sc–Zn": 2.93}, "neighbours": {"Sc1": "3 Ga at 2.93 Å, 1 Zn at 2.94 Å, 4 Ag (3 at 2.95 and 1 at 2.99 Å) and 6 Sc at 3.38 Å", "Sc2": "4 Ag (1 at 2.88 and 3 at 2.91 Å), 3 Zn at 2.93 Å, 1 Ga at 2.93 Å and 6 Sc (3 at 3.38 and 3 at 3.39 Å)", "Ag": "8 Sc at 2.88 to 2.99 Å, 3 Zn at 3.35 Å and 3 Ga at 3.42 Å", "Zn": "8 Sc (6 at 2.93 and 2 at 2.94 Å) and 6 Ag at 3.35 Å", "Ga": "8 Sc at 2.93 Å and 6 Ag at 3.42 Å"}, "lowest_mixture_of_other_formulas": [{"formula": "Sc3Ga2", "space_group": "I4/mcm", "share_of_atoms": 0.312, "formation_energy_eV_per_atom": -0.643, "structure_is_from": "the Materials Project"}, {"formula": "Sc3Ag2Zn", "space_group": "P4/mmm", "share_of_atoms": 0.25, "formation_energy_eV_per_atom": -0.315, "structure_is_from": "Alexandria"}, {"formula": "Sc3AgZn2", "space_group": "P4/mmm", "share_of_atoms": 0.25, "formation_energy_eV_per_atom": -0.363, "structure_is_from": "Alexandria"}, {"formula": "ScAg2", "space_group": "I4/mmm", "share_of_atoms": 0.188, "formation_energy_eV_per_atom": -0.292, "structure_is_from": "the Materials Project"}], "energy_above_that_mixture_meV_per_atom": 18}, "structure": {"cell": {"a": 4.781, "c": 23.471}, "sites": [["Sc", "6c", 0, 0, 0.125], ["Sc", "6c", 0, 0, 0.3751], ["Ag", "6c", 0, 0, 0.2523], ["Zn", "3a", 0, 0, 0], ["Ga", "3b", 0, 0, 0.5]], "relaxed_in": "r²SCAN", "before_relaxation": {"source": "a calculated one from the Alexandria database", "space_group": "R-3m", "cell": {"a": 4.809, "c": 23.583}, "sites": [["Sc", "6c", 0, 0, 0.1251], ["Sc", "6c", 0, 0, 0.3751], ["Ag", "6c", 0, 0, 0.2517], ["Zn", "3a", 0, 0, 0], ["Ga", "3b", 0, 0, 0.5]]}}, "notes_on_the_results": {"notes": ["No lower state came from starting with parallel or opposed spins."]}, "run_times": {"relaxation_and_ground_state": ["The learned potential PET-MAD, first guess at the structure, which DFT may not use (8 atoms): 10 s on 4 vCPUs (AMD EPYC).", "r²SCAN single point, 11 runs: from 7 s (8 atoms, 242 k-points, light settings) to 25 s (16 atoms, 121 k-points, spin-polarised, light settings) on 4 vCPUs (AMD EPYC), summing to 2.7 min.", "r²SCAN relaxation (8 atoms, 256 k-points, 4 steps): 14 s on 4 vCPUs (AMD EPYC).", "r²SCAN single point with band energies (8 atoms, 256 k-points, bands at 154 k-points): 18 s on 4 vCPUs (AMD EPYC).", "Together these used 14 vCPU-minutes."]}}